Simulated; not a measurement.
{"formula": "Cu2GaSeS2", "space_group": "Cc", "property": "electric field gradients and quadrupole couplings", "method": {"name": "r²SCAN", "program": "dft", "known_error": "In our tests on 74 crystals, 83 quadrupole couplings of various elements lay typically 10% from the measured ones, and within 25% four times in five, though small ones can be far off."}, "notes": ["The gradients are for atoms at rest. Vzz is the tensor's principal value of largest size. A coupling is the size of eQVzz/h, for the isotope's tabulated quadrupole moment Q (Stone, IAEA, INDC(NDS)-0833, 2021). A site's number counts its element's sites in the structure's order."], "caution": "Some of these results are doubtful; see the notes after them.", "values": {"sites": {"Cu1": {"Vzz_1e21_V_per_m2": -2.18, "asymmetry": 0.94, "Vzz_axis": "at 45° to its shortest bond (to S)", "isotope": "63Cu", "quadrupole_coupling_size_MHz": 11.6, "highest_NQR_line_MHz": 6.62}, "Cu2": {"Vzz_1e21_V_per_m2": -1.2, "asymmetry": 0.9, "Vzz_axis": "at 68° to its shortest bond (to S)", "isotope": "63Cu", "quadrupole_coupling_size_MHz": 6.37, "highest_NQR_line_MHz": 3.59}, "Ga": {"Vzz_1e21_V_per_m2": -2.51, "asymmetry": 0.69, "isotope": "69Ga", "quadrupole_coupling_size_MHz": 10.4, "highest_NQR_line_MHz": 5.6}, "Se": {"Vzz_1e21_V_per_m2": 11.9, "asymmetry": 0.52}, "S1": {"Vzz_1e21_V_per_m2": -6.19, "asymmetry": 0.84, "isotope": "33S", "quadrupole_coupling_size_MHz": 10.4, "highest_NQR_line_MHz": 5.78}, "S2": {"Vzz_1e21_V_per_m2": 5.64, "asymmetry": 0.12, "isotope": "33S", "quadrupole_coupling_size_MHz": 9.46, "highest_NQR_line_MHz": 4.74}}}, "structure": {"cell": {"a": 6.57, "b": 11.402, "c": 6.488, "beta": 108.93}, "sites": [["Cu", "4a", 0, 0.0922, 0], ["Cu", "4a", 0.0041, 0.2573, 0.4819], ["Ga", "4a", 0.4955, 0.0851, 0.4945], ["Se", "4a", 0.3804, 0.4152, 0.1148], ["S", "4a", 0.3701, 0.0838, 0.1151], ["S", "4a", 0.3689, 0.2482, 0.6147]], "relaxed_in": "r²SCAN", "starting_structure": "a calculated one from the Open Quantum Materials Database"}, "ground_state": {"method": "r²SCAN", "program": "dft", "energy_above_hull_meV_per_atom": 6, "magnetic_order": "none"}, "notes_on_the_results": {"notes": ["At Cu2, a coarser mesh of k-points changes the gradient by 7%.", "By Löwdin's projections, Cu1's d orbitals hold 9.69 electrons, and dxy + dx²−y² − (dxz + dyz)/2 − dz² is −0.04, with z along the axis of Vzz; Cu2's d orbitals hold 9.69 electrons, and dxy + dx²−y² − (dxz + dyz)/2 − dz² is −0.02, with z along the axis of Vzz. These counts move charge from anions to cations, so they compare only between sites with like neighbours, and to about 0.03 electron. A positive imbalance makes Vzz more positive, but uneven p orbitals, which aren't counted, often outweigh it.", "At Ga, Se, S1 and S2, a coarser mesh of k-points may change the gradient by up to a quarter, or by 0.04 × 10²¹ V/m² where it is small.", "Where the asymmetry is near 1, Vzz's sign and axis say little.", "The remaining notes are on the crystal's structure and ground state.", "Another structure of this formula, one from OQMD in space group Cc too but with its atoms arranged differently, lies 5 meV per atom below the crystal."]}, "run_times": {"this_property": ["r²SCAN single point with electric field gradients, 2 runs (12 atoms): 30 s (432 k-points) and 48 s (840 k-points) on 16 vCPUs (AMD EPYC).", "r²SCAN single point (12 atoms, 432 k-points): 25 s on 16 vCPUs (AMD EPYC).", "Together these used 27 vCPU-minutes."]}}